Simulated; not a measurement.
{"subject": "A step of wet etching: the Si–O bond of Si(OSiH₃)₂(SiH₃)–OSiH₃, attacked in water by HF₂⁻, with 3 further water molecules", "context": "The cluster is a free molecule that stands for one site of silicon's native oxide, with no lattice to hold it. The etchant is met in buffered and dilute HF. Clusters and etchants are crossed systematically, so this needn't be a workable etch, and one step's rate isn't a film's etch rate.", "cluster_smiles": "[SiH3]O[Si:1]([SiH3])(O[SiH3])[O:2][SiH3]", "etchant_smiles": "[F-:3].F", "numbered_atoms": "1 is the centre, 2 leaves it, and 3 or an atom like it attacks. Protons on N, O, S and halogens are free to move, so the names are of the starting forms.", "total_charge": -1, "method": {"search": "A learned potential (OrbMol-v2), with a correction for the solvent that we fitted to DFT, searched at random for the complexes, intermediates and saddles, with protons passing directly or by way of the other molecules. It kept only paths on which the named etchant breaks the named bond, though a water may bind the centre too, and which leave the cluster's other bonds whole. So an attack by another of the molecules, on another bond or on a capping group may be faster. Most of that search ran on a quicker network that we taught to copy the potential, which then refined the lowest. All structures are closed shells, so no path by way of radicals, or of the solid's own electrons and holes, was searched.", "structures_and_vibrations": "B3LYP-D4 in PySCF, in a C-PCM continuum of water with SMD's radii (but at least 2 Å for metals), then converged the lowest candidates, followed each saddle downhill to both its ends by relaxations in short steps, and gave the vibrations, by differences of its forces. Its basis is def2-SVP on H to F, and def2-TZVP on heavier atoms without the main groups' f functions, with diffuse functions on N, chalcogens and halogens. Every structure, vibration and energy here is from DFT or beyond. ", "energies": "Final energies are single points by PySCF, in the def2-TZVPD basis with density fitting, in SMD's continuum of water at 25 °C, with SMD18's radii for Br and I and at least 2 Å for each metal. Elements past Kr have def2's scalar-relativistic core potentials, and there is no other relativity, no spin–orbit coupling and no counterpoise correction. The second continuum is C-PCM, with 1.2 times the van der Waals radii (1.32 Å for H, and at least 2.4 Å for metals) and no surface tensions. The values in a vacuum are on the same structures. There most ions with two or more negative charges don't bind their last electrons, which only the basis holds in. CCSD(T) is a composite estimate of its basis limit in a vacuum, with ωB97M-V's solvation energy added: Hartree–Fock in quadruple zeta, MP2's correlation extrapolated from triple and quadruple zeta (both by PySCF), and Psi4's DLPNO-CCSD(T) less its local MP2 in triple zeta, with its normal cut-offs, but for a tight one on pairs and looser ones on triples. The bases are jun-cc-pV(n+d)Z for H, B to F and Al to Cl, cc-pwCVnZ for the d block, and aug-cc-pwCVnZ less its highest diffuse shell for the heavier p block, with core potentials from Cu on. The d block's outer cores and the heavier p block's d shells are correlated, and other cores are frozen. On 14 small reactions of ours, the local approximation was 0.014 eV (0.6% of their mean size) from canonical CCSD(T) on average, and at most 0.04 eV (3%), and bound every complex a little too weakly.", "charges_and_bond_orders": "Charges, Wiberg's bond orders (both in intrinsic atomic orbitals) and frontier levels are ωB97M-V's in SMD. Atoms are numbered by their lines in that point's own structure, and angles are in degrees.", "free_energies": "A free energy adds to each method's energy the zero-point and thermal terms of a rigid rotor and harmonic oscillator, with Grimme's free-rotor entropy for soft modes, at 1 mol/L. Each state is the lowest arrangement that was found for it, with no symmetry number or entropy of conformers, so values are for one bond. Changes of conformer and of hydrogen bonds, the moves of protons away from an intermediate's centre or within the reactants' and products' complexes, and a metal's uptake of water are all taken to be fast.", "barriers_and_rates": "The barrier is the largest rise in free energy along the path, from the separate reactants, their complex, or any intermediate that is reached before that rise's top. B3LYP-D4, with estimated thermal terms, judges which minima off the path are so reached. But where such a minimum seemed deep enough to raise the barrier, and its way in lay within about 30 kJ/mol of that top, ωB97M-V at 25 °C settles it for all methods. Every method's barrier is along the path that is lowest by ωB97M-V, which needn't be its own lowest. Rates are Eyring's, with no tunnelling or recrossing. The continuum is that of pure water at 25 °C at every temperature, which is a rough stand-in for a hot or concentrated bath, and its own entropy is counted in the energy. Bringing molecules together costs a gas's entropy here, so a barrier from the separate reactants probably grows too fast with temperature, by roughly 15 kJ/mol in 100 K, and these rates give no reliable activation energy."}, "known_errors": "These calculations missed their check against measurements, in every method. On 31 measured rates of molecules in water, ωB97M-V's barriers are 13 kJ/mol (17%) off on average, which is over a hundredfold in rate. It orders 49 of 53 clearly different pairs of molecules' rates rightly, but its differences are about as far off as the measured ones are large. Against 19 etch rates of Si, Ge and their compounds, each taken as one site's barrier, it's 27 kJ/mol (30%) off, and orders only 16 of 21 clear pairs rightly, so it doesn't predict selectivities. Its 22 activation energies are 30 kJ/mol (51%) too low on average. No molecule tested an oxidation, fluoride's attack on Si, or any bond of Si or Ge but Si–O, and nothing tested HfO₂, ZrO₂, a low-k film or any III–V compound but AlN. For Si–O bonds, ωB97M-V's barriers are 13 kJ/mol (19%) too high on average for four methylsiloxanes with H₃O⁺ and OH⁻, but 30 (30%) too low against six etch rates of silica. In our own tests, three new searches in place of the one, with an earlier and less thorough way of following them up, moved 102 barriers by 4 kJ/mol (6%) on average, 13 of them by over 10, and by at most 26. Converging and vibrating the structures again in a triple-zeta basis on every atom moved 21 smaller cases' barriers by 1.2 kJ/mol (1.4%) on average, and by at most 4. The forces leave out the grid's response. Adding it, on a finer grid, moved 34 structures' free energies by 0.3 kJ/mol on average (0.4% of a typical barrier), and by at most 3.", "separate_reactants": {"about": "The zero of every level is the cluster alone at 1 mol/L, and the etchant together with its waters at 1 mol/L, each in the continuum. The etchant's waters are arranged as in a further search, for forms with fewer hydrogen bonds, whose softer vibrations lower the free energy. ", "cluster": {"centre": "Si3", "centre's_charge": 1.52, "centre's_neighbours": [{"atoms": "Si3–O7", "group": "O(Si), which leaves", "length_ang": 1.635, "bond_order": 0.73, "charge": -1.01, "hydrogen_bonds_accepted": 0}, {"atoms": "Si3–O2", "group": "O(Si)", "length_ang": 1.635, "bond_order": 0.73, "charge": -1.01, "hydrogen_bonds_accepted": 0, "angle_from_the_leaving_atom": 109}, {"atoms": "Si3–Si4", "group": "SiH₃", "length_ang": 2.328, "bond_order": 0.92, "charge": 0.35, "angle_from_the_leaving_atom": 110}, {"atoms": "Si3–O5", "group": "O(Si)", "length_ang": 1.635, "bond_order": 0.73, "charge": -1.01, "hydrogen_bonds_accepted": 0, "angle_from_the_leaving_atom": 109}], "highest_filled_eV": -10.285, "lowest_empty_eV": 0.799, "imaginary_modes_counted_as_real_per_cm": ["11i"]}, "etchant_with_its_waters": {"molecules": "HF₂⁻ + 3 H₂O", "highest_filled_eV": -11.33, "imaginary_modes_counted_as_real_per_cm": ["52i"]}}, "mechanism": "associative: the centre takes a new group, and the bond breaks afterwards", "lowest_path_found": [{"point": "the reactants' complex", "molecules": "Si₅H₁₂O₃ + HF₂⁻ + 3 H₂O", "free_energy_at_25_C_kJ_per_mol": {"ωB97M-V": 46.6, "PBE0-D3(BJ)": 44.8, "r²SCAN-D4": 38.2, "LC-ωPBE-D3(BJ)": 49.6, "ωB97M-V in C-PCM": 45.9}, "energy_without_thermal_terms_by_ωB97M-V_kJ_per_mol": -32.6, "centre": "Si3", "centre's_charge": 1.52, "centre's_neighbours": [{"atoms": "Si3–O7", "group": "O(Si), which leaves", "length_ang": 1.622, "bond_order": 0.75, "charge": -1.0, "hydrogen_bonds_accepted": 0}, {"atoms": "Si3–O2", "group": "O(Si)", "length_ang": 1.642, "bond_order": 0.71, "charge": -1.0, "hydrogen_bonds_accepted": 1, "angle_from_the_leaving_atom": 109}, {"atoms": "Si3–Si4", "group": "SiH₃", "length_ang": 2.338, "bond_order": 0.9, "charge": 0.3, "angle_from_the_leaving_atom": 112}, {"atoms": "Si3–O5", "group": "O(Si)", "length_ang": 1.639, "bond_order": 0.72, "charge": -1.0, "hydrogen_bonds_accepted": 1, "angle_from_the_leaving_atom": 107}]}, {"point": "saddle 1", "what": "Between the two ends of its descents, Si3–F9 forms.", "unstable_mode_per_cm": "77i", "that_mode_mostly_changes": ["Si3–F9"], "free_energy_at_25_C_kJ_per_mol": {"ωB97M-V": 53.0, "PBE0-D3(BJ)": 60.9, "r²SCAN-D4": 47.4, "LC-ωPBE-D3(BJ)": 63.7, "ωB97M-V in C-PCM": 48.4}, "energy_without_thermal_terms_by_ωB97M-V_kJ_per_mol": -33.3, "centre": "Si3", "centre's_charge": 1.51, "centre's_neighbours": [{"atoms": "Si3–O7", "group": "O(Si), which leaves", "length_ang": 1.654, "bond_order": 0.7, "charge": -1.0, "hydrogen_bonds_accepted": 0}, {"atoms": "Si3–O2", "group": "O(Si)", "length_ang": 1.696, "bond_order": 0.62, "charge": -1.03, "hydrogen_bonds_accepted": 0, "angle_from_the_leaving_atom": 98}, {"atoms": "Si3–Si4", "group": "SiH₃", "length_ang": 2.326, "bond_order": 0.9, "charge": 0.33, "angle_from_the_leaving_atom": 120}, {"atoms": "Si3–O5", "group": "O(Si)", "length_ang": 1.655, "bond_order": 0.7, "charge": -1.01, "hydrogen_bonds_accepted": 0, "angle_from_the_leaving_atom": 113}, {"atoms": "Si3–F9", "group": "F", "length_ang": 2.173, "bond_order": 0.2, "charge": -0.63, "hydrogen_bonds_accepted": 2, "angle_from_the_leaving_atom": 82}]}, {"point": "intermediate 1", "what": "an adduct", "molecules": "Si₅H₁₂O₃F⁻ + HF + 3 H₂O", "free_energy_at_25_C_kJ_per_mol": {"ωB97M-V": 45.8, "PBE0-D3(BJ)": 51.5, "r²SCAN-D4": 39.9, "LC-ωPBE-D3(BJ)": 54.4, "ωB97M-V in C-PCM": 39.4}, "energy_without_thermal_terms_by_ωB97M-V_kJ_per_mol": -44.5, "centre": "Si3", "centre's_charge": 1.53, "centre's_neighbours": [{"atoms": "Si3–O7", "group": "O(Si), which leaves", "length_ang": 1.764, "bond_order": 0.53, "charge": -1.01, "hydrogen_bonds_accepted": 1}, {"atoms": "Si3–O2", "group": "O(Si)", "length_ang": 1.677, "bond_order": 0.68, "charge": -1.0, "hydrogen_bonds_accepted": 0, "angle_from_the_leaving_atom": 91}, {"atoms": "Si3–Si4", "group": "SiH₃", "length_ang": 2.347, "bond_order": 0.87, "charge": 0.29, "angle_from_the_leaving_atom": 94}, {"atoms": "Si3–O5", "group": "O(Si)", "length_ang": 1.689, "bond_order": 0.65, "charge": -0.99, "hydrogen_bonds_accepted": 1, "angle_from_the_leaving_atom": 92}, {"atoms": "Si3–F9", "group": "F", "length_ang": 1.801, "bond_order": 0.41, "charge": -0.64, "hydrogen_bonds_accepted": 0, "angle_from_the_leaving_atom": 179}]}, {"point": "saddle 2", "what": "Between the two ends of its descents, Si3–O7 breaks and H27 moves from F10 to O7.", "unstable_mode_per_cm": "83i", "that_mode_mostly_changes": ["Si3–O7"], "free_energy_at_25_C_kJ_per_mol": {"ωB97M-V": 61.1, "PBE0-D3(BJ)": 67.6, "r²SCAN-D4": 58.0, "LC-ωPBE-D3(BJ)": 68.9, "ωB97M-V in C-PCM": 61.6}, "energy_without_thermal_terms_by_ωB97M-V_kJ_per_mol": -25.7, "centre": "Si3", "centre's_charge": 1.52, "centre's_neighbours": [{"atoms": "Si3–O7", "group": "OH(Si), which leaves", "length_ang": 2.278, "bond_order": 0.2, "charge": -0.91, "hydrogen_bonds_accepted": 0}, {"atoms": "Si3–O2", "group": "O(Si)", "length_ang": 1.65, "bond_order": 0.71, "charge": -0.99, "hydrogen_bonds_accepted": 1, "angle_from_the_leaving_atom": 83}, {"atoms": "Si3–Si4", "group": "SiH₃", "length_ang": 2.328, "bond_order": 0.92, "charge": 0.35, "angle_from_the_leaving_atom": 80}, {"atoms": "Si3–O5", "group": "O(Si)", "length_ang": 1.637, "bond_order": 0.72, "charge": -1.0, "hydrogen_bonds_accepted": 0, "angle_from_the_leaving_atom": 82}, {"atoms": "Si3–F9", "group": "F", "length_ang": 1.677, "bond_order": 0.53, "charge": -0.6, "hydrogen_bonds_accepted": 1, "angle_from_the_leaving_atom": 179}], "other_changing_bonds": [{"atoms": "O7–H27", "length_ang": 1.081, "bond_order": 0.56}, {"atoms": "F10–H27", "length_ang": 1.308, "bond_order": 0.27}]}, {"point": "the products' complex", "molecules": "Si₄H₉O₂F₂⁻ + SiH₄O + 3 H₂O", "free_energy_at_25_C_kJ_per_mol": {"ωB97M-V": 15.5, "PBE0-D3(BJ)": 28.6, "r²SCAN-D4": 12.8, "LC-ωPBE-D3(BJ)": 30.9, "ωB97M-V in C-PCM": 19.7}, "energy_without_thermal_terms_by_ωB97M-V_kJ_per_mol": -71.6, "centre": "Si3", "centre's_charge": 1.57, "centre's_neighbours": [{"atoms": "Si3–O7", "group": "OH(Si), which leaves", "length_ang": 3.769, "bond_order": 0, "charge": -0.9, "hydrogen_bonds_accepted": 1}, {"atoms": "Si3–O2", "group": "O(Si)", "length_ang": 1.688, "bond_order": 0.65, "charge": -0.98, "hydrogen_bonds_accepted": 1}, {"atoms": "Si3–Si4", "group": "SiH₃", "length_ang": 2.344, "bond_order": 0.88, "charge": 0.29}, {"atoms": "Si3–O5", "group": "O(Si)", "length_ang": 1.666, "bond_order": 0.69, "charge": -1.01, "hydrogen_bonds_accepted": 0}, {"atoms": "Si3–F9", "group": "F", "length_ang": 1.767, "bond_order": 0.43, "charge": -0.64, "hydrogen_bonds_accepted": 0}, {"atoms": "Si3–F10", "group": "F", "length_ang": 1.743, "bond_order": 0.45, "charge": -0.61, "hydrogen_bonds_accepted": 1}], "imaginary_modes_counted_as_real_per_cm": ["10i"]}], "barrier": {"at_25_C_kJ_per_mol": {"ωB97M-V": 61.1, "PBE0-D3(BJ)": 67.6, "r²SCAN-D4": 58.0, "LC-ωPBE-D3(BJ)": 68.9, "ωB97M-V in C-PCM": 61.6}, "range_over_the_methods_kJ_per_mol": 10.9, "that_range_as_percent_of_ωB97M-V's_barrier": 18, "by_ωB97M-V_it_runs": "from the separate reactants to saddle 2", "its_parts_by_ωB97M-V_kJ_per_mol": {"energy_in_a_vacuum": -72.7, "the_continuum": 47.1, "zero_point_energy": 15.1, "thermal_enthalpy": -8.0, "minus_T_times_entropy": 79.7}, "the_same_rise_by_the_structures'_B3LYP-D4_kJ_per_mol": 72.6}, "rates": [{"celsius": 25, "barrier_by_ωB97M-V_kJ_per_mol": 61.1, "log10_of_the_rate_per_second_with_1_mol_per_L_of_etchant": {"ωB97M-V": 2.1, "PBE0-D3(BJ)": 1.0, "r²SCAN-D4": 2.6, "LC-ωPBE-D3(BJ)": 0.7, "ωB97M-V in C-PCM": 2.0}, "log10_of_the_dilute_rate_constant_from_the_separate_reactants_by_ωB97M-V_L_per_mol_s": 2.1}, {"celsius": 80, "barrier_by_ωB97M-V_kJ_per_mol": 74.5, "log10_of_the_rate_per_second_with_1_mol_per_L_of_etchant": {"ωB97M-V": 1.9, "PBE0-D3(BJ)": 0.9, "r²SCAN-D4": 2.3, "LC-ωPBE-D3(BJ)": 0.7, "ωB97M-V in C-PCM": 1.8}}], "net_reaction": {"about": "That bond's reaction with the neutral reagent, between separate molecules in the continuum with no explicit water, each at 1 mol/L but for water, which is pure. Against eight measured equilibria, ωB97M-V's net reactions are 28 kJ/mol (109%) too favourable for the four in which HF replaces a borate's OH, and 6 (47%) off on average for the rest. Against the NBS tables (Wagman et al., J. Phys. Chem. Ref. Data 11, Suppl. 2, 1982), ωB97M-V in SMD hydrates a lone HF 14 kJ/mol (43%) too weakly, and a water 4 kJ/mol (16%) too strongly, which by itself makes the side with HF too high.", "smiles": "F + [SiH3]O[Si]([SiH3])(O[SiH3])O[SiH3] >> F[Si]([SiH3])(O[SiH3])O[SiH3] + O[SiH3]", "free_energy_at_25_C_kJ_per_mol": {"ωB97M-V": -27.3, "PBE0-D3(BJ)": -24.1, "r²SCAN-D4": -29.9, "LC-ωPBE-D3(BJ)": -22.3, "CCSD(T)": -25.4, "ωB97M-V in C-PCM": -24.5}, "energy_without_thermal_terms_by_ωB97M-V_kJ_per_mol": -21.3}, "starts_in_the_search": 9553, "series": ["Si(OSiH₃)₂R–OSiH₃, in which what changes is the group R on the centre", "Si(OSiH₃)₂(SiH₃)–OSiH₃ with each etchant"], "structures_ang": {"the separate cluster": ["Si -0.172 -2.527 1.183", "O -0.719 -0.987 0.946", "Si -0.663 0.333 -0.017", "Si -2.732 1.400 -0.045", "O -0.246 -0.140 -1.525", "Si 0.985 -0.308 -2.612", "O 0.492 1.341 0.549", "Si 1.853 1.470 1.474", "H -1.317 -3.462 1.093", "H 0.439 -2.609 2.529", "H 0.837 -2.865 0.150", "H -2.665 2.615 -0.897", "H -3.118 1.797 1.334", "H -3.767 0.484 -0.592", "H 2.266 0.104 -1.988", "H 0.702 0.543 -3.791", "H 1.062 -1.728 -3.026", "H 2.901 2.148 0.678", "H 2.318 0.120 1.874", "H 1.544 2.272 2.681"], "the reactants' complex": ["Si 1.733 2.866 0.494", "O 1.179 1.333 0.183", "Si 0.475 0.411 -0.979", "Si 1.241 0.994 -3.110", "O 0.838 -1.146 -0.619", "Si 2.149 -2.118 -0.307", "O -1.135 0.555 -0.851", "Si -2.620 0.820 -1.516", "F -3.255 -0.738 1.322", "F -2.132 0.811 2.568", "O -1.565 -2.573 0.357", "O 0.434 0.129 2.797", "O 0.072 -2.647 2.669", "H 2.704 2.771 1.604", "H 0.595 3.733 0.878", "H 2.386 3.401 -0.725", "H 0.901 2.410 -3.404", "H 2.715 0.823 -3.181", "H 0.598 0.119 -4.124", "H 2.807 -1.686 0.946", "H 3.105 -2.010 -1.434", "H 1.653 -3.505 -0.188", "H -3.311 -0.469 -1.737", "H -3.404 1.689 -0.613", "H -2.433 1.503 -2.821", "H -2.699 0.038 1.939", "H -0.887 -2.071 -0.128", "H -2.204 -1.890 0.672", "H -0.510 0.414 2.722", "H 0.840 0.432 1.967", "H 0.251 -1.681 2.730", "H -0.520 -2.720 1.889"], "saddle 1": ["Si 3.656 0.095 -2.166", "O 2.561 0.536 -1.030", "Si 1.035 -0.011 -0.531", "Si 1.349 -0.192 1.767", "O 0.101 1.229 -1.103", "Si 0.421 2.680 -1.811", "O 0.958 -1.378 -1.460", "Si -0.129 -2.594 -1.698", "F -0.878 -0.744 0.194", "F -1.232 3.294 1.302", "O -2.004 -2.206 2.063", "O -3.441 -0.074 3.004", "O -2.434 1.250 0.821", "H 3.057 0.062 -3.525", "H 4.753 1.095 -2.154", "H 4.230 -1.244 -1.873", "H 2.694 0.280 2.209", "H 1.233 -1.614 2.190", "H 0.340 0.593 2.526", "H 1.120 2.494 -3.108", "H 1.258 3.535 -0.936", "H -0.877 3.350 -2.059", "H -0.337 -3.414 -0.482", "H 0.480 -3.465 -2.736", "H -1.427 -2.105 -2.219", "H -1.723 2.423 1.106", "H -2.557 -2.876 1.634", "H -1.553 -1.726 1.321", "H -3.045 0.209 3.842", "H -2.952 -0.899 2.753", "H -2.845 0.881 1.643", "H -1.814 0.532 0.518"], "intermediate 1": ["Si -0.559 -3.395 -1.747", "O -0.184 -1.822 -1.452", "Si -0.865 -0.615 -0.508", "Si -2.631 0.737 -1.256", "O -0.356 -0.571 1.102", "Si -1.076 -1.179 2.463", "O 0.387 0.528 -0.995", "Si 1.664 0.341 -2.008", "F -2.163 -1.765 -0.024", "F -1.573 2.768 1.905", "O 2.628 2.604 1.655", "O 2.316 -0.103 1.670", "O 0.267 2.857 0.333", "H -1.887 -3.538 -2.393", "H -0.523 -4.216 -0.511", "H 0.475 -3.909 -2.681", "H -3.672 0.923 -0.205", "H -2.238 2.098 -1.722", "H -3.316 0.077 -2.407", "H -0.265 -0.684 3.603", "H -1.061 -2.660 2.490", "H -2.463 -0.684 2.621", "H 2.620 -0.698 -1.543", "H 1.242 0.011 -3.393", "H 2.384 1.641 -2.042", "H -0.796 2.791 1.248", "H 3.374 2.848 1.086", "H 2.609 1.613 1.647", "H 1.387 -0.248 1.373", "H 2.861 -0.617 1.056", "H 1.128 2.855 0.827", "H 0.288 2.011 -0.191"], "saddle 2": ["Si -1.584 2.064 0.229", "O -0.846 0.865 -0.652", "Si -0.506 -0.729 -0.399", "Si 1.656 -1.592 -0.361", "O -1.623 -1.485 0.530", "Si -3.046 -2.312 0.473", "O 0.204 0.020 1.632", "Si -0.346 -0.643 3.043", "F -0.992 -1.277 -1.908", "F 1.991 1.605 1.676", "O 3.024 2.366 -0.571", "O 0.970 -0.414 -3.967", "O 1.089 1.941 -2.481", "H -2.340 2.890 -0.742", "H -2.520 1.483 1.216", "H -0.579 2.912 0.905", "H 1.916 -2.455 -1.545", "H 1.812 -2.427 0.857", "H 2.672 -0.515 -0.338", "H -4.089 -1.489 -0.186", "H -2.873 -3.581 -0.274", "H -3.445 -2.603 1.868", "H -1.774 -0.321 3.271", "H -0.173 -2.115 3.046", "H 0.451 -0.069 4.159", "H 2.634 2.057 0.298", "H 1.011 0.739 1.654", "H 1.819 2.078 -1.827", "H 0.256 -0.848 -3.473", "H 1.108 0.430 -3.478", "H 0.340 1.644 -1.930", "H 3.782 1.782 -0.725"], "the products' complex": ["Si -2.794 0.289 -0.685", "O -1.300 0.342 0.036", "Si 0.021 1.353 -0.251", "Si 0.199 3.456 0.768", "O 1.136 0.771 -1.345", "Si 1.330 0.914 -2.973", "O -1.000 -1.560 1.910", "Si -0.285 -1.143 3.346", "F -0.881 2.159 -1.540", "F 0.883 0.580 1.051", "O 0.572 -3.056 0.094", "O -0.343 -2.559 -2.449", "O 2.733 -1.346 0.502", "H -3.538 -0.784 0.018", "H -3.524 1.567 -0.523", "H -2.689 -0.064 -2.120", "H -1.159 3.995 1.066", "H 0.968 3.480 2.044", "H 0.848 4.431 -0.155", "H 0.171 0.361 -3.715", "H 1.536 2.328 -3.373", "H 2.540 0.135 -3.332", "H 1.189 -1.299 3.302", "H -0.626 0.250 3.724", "H -0.823 -2.080 4.362", "H -0.034 -2.683 -1.518", "H 1.398 -2.531 0.209", "H -0.710 -1.664 -2.477", "H -0.042 -2.653 0.744", "H -1.067 -0.839 1.230", "H 2.132 -0.596 0.700", "H 3.157 -1.552 1.349"]}, "run_times": ["search by a learned potential (OrbMol-v2) plus a model of solvation (32 atoms): 821 s on 32 vCPUs (AMD EPYC).", "convergence of saddles, with the descents to their ends, by B3LYP-D4 in C-PCM water, in PySCF, 4 runs (32 atoms): 341 to 1,089 s each on 16 vCPUs (AMD EPYC, Intel Xeon).", "relaxation of the lowest candidates by B3LYP-D4 in C-PCM water, in PySCF, 3 runs (32 atoms): 478 to 789 s each on 16 vCPUs (AMD EPYC).", "vibrations by B3LYP-D4 in C-PCM water, in PySCF, 5 runs (32 atoms): 856 to 1,279 s each on 32 vCPUs (AMD EPYC, Intel Xeon).", "search by a learned potential (OrbMol-v2) plus a model of solvation, 3 runs (12 to 20 atoms): 107 to 333 s each on 16 vCPUs (AMD EPYC, Intel Xeon).", "relaxation of the lowest candidates by B3LYP-D4 in C-PCM water, in PySCF, 2 runs (16 to 20 atoms): 257 to 324 s each on 8 vCPUs (AMD EPYC).", "vibrations by B3LYP-D4 in C-PCM water, in PySCF, 2 runs (16 to 20 atoms): 166 to 345 s each on 16 vCPUs (AMD EPYC).", "relaxation of the lowest candidates by B3LYP-D4 in C-PCM water, in PySCF, 3 runs (2 to 12 atoms): 12 to 105 s each on 4 vCPUs (AMD EPYC).", "vibrations by B3LYP-D4 in C-PCM water, in PySCF, 3 runs (2 to 12 atoms): 7 to 189 s each on 4 vCPUs (AMD EPYC).", "search by a learned potential (OrbMol-v2) plus a model of solvation, 2 runs (2 to 6 atoms): 11 to 18 s each on 4 vCPUs (AMD EPYC).", "def2-TZVPD single points in PySCF, in four functionals in SMD water, and in ωB97M-V also in C-PCM and a vacuum, 5 runs (32 atoms): 804 to 1,229 s each on 8 vCPUs (AMD EPYC, Intel Xeon).", "def2-TZVPD single points in PySCF, in four functionals in SMD water, and in ωB97M-V also in C-PCM and a vacuum, 5 runs (2 to 20 atoms): 11 to 338 s each on 4 vCPUs (AMD EPYC, Intel Xeon)."]}